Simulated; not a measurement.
{"formula": "Fr2AmTe3O12", "space_group": "R-3m", "property": "band gap", "method": {"name": "HSE06, without phonons or spin–orbit coupling", "program": "our DFT code", "known_error": "We have no test on such magnets, and in our tests on four magnetic dioxides of actinides HSE06 missed the measured gap by 0.3 eV on average."}, "notes": ["Whether the gap is direct is judged in the zone of the magnetic cell, which is twice as large as the crystal's primitive cell and folds its bands.", "With americium this gap may depend on the code: in our one test, of its diiodide, VASP's was 0.4 eV narrower than our DFT code's.", "Spin–orbit coupling, which is left out, splits a partly filled f shell, and may change this gap markedly.", "The remaining notes are on the crystal's structure and ground state.", "Nearly all the compounds of Am and Fr from which the hull is built are copies of like elements' compounds, so a missing competing phase is likelier than usual.", "A partly filled 5f shell has several states in r²SCAN, and a calculation can end in one that is up to 0.1 eV per atom above the lowest, with another gap and another ranking of the magnetic orders. In our tests against measurement, r²SCAN bound trivalent americium too weakly, by about 0.8 eV for each Am atom, and tetravalent by 0.4. So it can make americium divalent where it really isn't.", "The ground state's moments on americium are the spins alone, without the orbital moments that spin–orbit coupling brings. In trivalent americium, the usual kind, the orbital moment cancels the spin, so americium may really have no moment.", "r²SCAN puts the filled 5f levels of americium too high and the empty ones too low, so the real gap may be much wider than r²SCAN's, as it was by 1.5 to 2 eV in our tests of three dioxides.", "r²SCAN can choose the wrong magnetic order, or give one to a crystal that really has none."], "caution": "The crystal's structure or ground state is in some doubt; see the notes after the results.", "values": {"band_gap_eV": 3.21, "gap_type": "indirect, but nearly direct", "least_direct_gap_eV": 3.23, "band_gap_with_spin_orbit_eV": null}, "structure": {"cell": {"a": 7.289, "c": 19.225}, "sites": [["Fr", "6c", 0, 0, 0.3779], ["Am", "3a", 0, 0, 0], ["Te", "9d", 0.5, 0, 0.5], ["O", "18h", 0.1304, 0.8696, 0.1851], ["O", "18h", 0.1361, 0.8639, 0.9292]], "relaxed_in": "r²SCAN", "starting_structure": "a guess, made by putting other elements into another crystal's structure, with its cell estimated from like compounds, by learned potentials and a fit to DFT's volumes"}, "ground_state": {"method": "r²SCAN", "program": "our DFT code", "energy_above_hull_meV_per_atom": 0, "band_gap_eV": 1.25, "band_gap_with_spin_orbit_eV": 0.68, "magnetic_order": "antiferromagnetic"}, "notes_on_the_results": {"notes": ["HSE06 with spin–orbit coupling isn't set up here for magnets. The change that the coupling makes in r²SCAN would leave a gap of 2.65 eV, but what it does to this partly filled shell there needn't hold in HSE06.", "The remaining notes are on the crystal's structure and ground state.", "The ground state's band edges weren't searched for again with spin–orbit coupling, so its gap with that may be too wide."]}, "run_times": {"this_property": ["Our DFT code, HSE06 single point with band energies, 2 runs (36 atoms, 8 k-points, bands at 2 k-points, spin-polarised): 9.7 to 9.8 min each on 32 vCPUs (Intel Xeon).", "Our DFT code, PBEsol+U single point, 2 runs (36 atoms, 4 k-points, spin-polarised): 29 to 38 s each on 4 vCPUs (Intel Xeon).", "Our DFT code, PBEsol+U search for the lowest filling of the orbitals (36 atoms, 4 k-points, spin-polarised, light settings): 32 s on 4 vCPUs (Intel Xeon).", "Together these used 10 vCPU-hours."]}}